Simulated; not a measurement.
{"formula": "SbAsO3", "space_group": "P2_1/c", "property": "shifts of the vibrations at Γ with pressure", "method": {"name": "harmonic modes at Γ, from force constants by displacements in r²SCAN+rVV10, in cells with 2% less and more volume, with the shape and atoms relaxed", "program": "The DFT code, with our own scripts for the modes and their slopes", "known_error": "In our tests on 14 insulators without moments, half of 62 measured slopes, all under 10 cm⁻¹ per GPa, were met within 0.4, and nine in ten within 1.1."}, "notes": ["A Grüneisen parameter is −d ln ν/d ln V, and a slope is that times the frequency over the bulk modulus, both at zero pressure and 0 K.", "Under 50 cm⁻¹ neither a Grüneisen parameter nor a slope counts as a value, since a small error in the forces can change them much.", "In our tests, two codes' Grüneisen parameters differed by up to 0.15 for lines above 170 cm⁻¹, and mostly by up to 0.4 for those from 90 to 150, and none under 90 was compared. For a line near 90 cm⁻¹ that pressure softens fast, they were −5.9 and −4.4.", "Polar modes are taken at their transverse frequencies.", "The cell's angles change too, so the axes' changes needn't add up to the volume's.", "The values leave out spin–orbit coupling.", "The remaining notes are on the crystal's structure and ground state.", "The gap in r²SCAN+rVV10 is typically 20 to 30% too narrow, by our tests."], "values": {"highest_mode_slope_cm-1_per_GPa": 1.5, "highest_mode_gruneisen_parameter": 0.04, "least_gruneisen_parameter_of_modes_from_50_cm-1": -0.24, "modes": [{"frequency_cm-1": 37, "symmetry": "Ag", "allowed_in": "Raman", "gruneisen_parameter": null, "slope_cm-1_per_GPa": null, "kinetic_energy_and_motion": "Sb 55%, As 25%, O 20%"}, {"frequency_cm-1": 41, "symmetry": "Ag", "allowed_in": "Raman", "gruneisen_parameter": null, "slope_cm-1_per_GPa": null, "kinetic_energy_and_motion": "Sb 50%, As 30%, O 20%"}, {"frequency_cm-1": 50, "symmetry": "Au", "allowed_in": "infrared", "gruneisen_parameter": null, "slope_cm-1_per_GPa": null, "kinetic_energy_and_motion": "Sb 45%, As 30%, O 25%"}, {"frequency_cm-1": 54, "symmetry": "Bg", "allowed_in": "Raman", "gruneisen_parameter": 4.2, "slope_cm-1_per_GPa": 9.2, "kinetic_energy_and_motion": "Sb 53%, As 28%, O 19%"}, {"frequency_cm-1": 68, "symmetry": "Au", "allowed_in": "infrared", "gruneisen_parameter": 0.3, "slope_cm-1_per_GPa": 0.7, "kinetic_energy_and_motion": "Sb 52%, As 34%"}, {"frequency_cm-1": 71, "symmetry": "Bg", "allowed_in": "Raman", "gruneisen_parameter": 1.8, "slope_cm-1_per_GPa": 5.1, "kinetic_energy_and_motion": "Sb 46%, As 32%, O 22%"}, {"frequency_cm-1": 79, "symmetry": "Ag", "allowed_in": "Raman", "gruneisen_parameter": 1.5, "slope_cm-1_per_GPa": 4.8, "kinetic_energy_and_motion": "Sb 70%, O 16%"}, {"frequency_cm-1": 80, "symmetry": "Bg", "allowed_in": "Raman", "gruneisen_parameter": 1.1, "slope_cm-1_per_GPa": 3.5, "kinetic_energy_and_motion": "Sb 56%, As 31%"}, {"frequency_cm-1": 83, "symmetry": "Bu", "allowed_in": "infrared", "gruneisen_parameter": 1.4, "slope_cm-1_per_GPa": 4.7, "kinetic_energy_and_motion": "Sb 74%, O 17%"}, {"frequency_cm-1": 130, "symmetry": "Bg", "allowed_in": "Raman", "gruneisen_parameter": 1.2, "slope_cm-1_per_GPa": 6.5, "kinetic_energy_and_motion": "O 90%"}, {"frequency_cm-1": 138, "symmetry": "Au", "allowed_in": "infrared", "gruneisen_parameter": 1.2, "slope_cm-1_per_GPa": 6.7, "kinetic_energy_and_motion": "O 72%, Sb 22%"}, {"frequency_cm-1": 142, "symmetry": "Au", "allowed_in": "infrared", "gruneisen_parameter": 0.9, "slope_cm-1_per_GPa": 5.2, "kinetic_energy_and_motion": "O 69%, Sb 21%"}, {"frequency_cm-1": 150, "symmetry": "Bg", "allowed_in": "Raman", "gruneisen_parameter": 0.9, "slope_cm-1_per_GPa": 5.3, "kinetic_energy_and_motion": "O 54%, Sb 37%"}, {"frequency_cm-1": 153, "symmetry": "Bu", "allowed_in": "infrared", "gruneisen_parameter": 0.6, "slope_cm-1_per_GPa": 3.9, "kinetic_energy_and_motion": "O 49%, As 46%"}, {"frequency_cm-1": 154, "symmetry": "Ag", "allowed_in": "Raman", "gruneisen_parameter": 0.3, "slope_cm-1_per_GPa": 2.0, "kinetic_energy_and_motion": "O 46%, As 40%"}, {"frequency_cm-1": 171, "symmetry": "Ag", "allowed_in": "Raman", "gruneisen_parameter": 0.86, "slope_cm-1_per_GPa": 6.1, "kinetic_energy_and_motion": "O 74%, As 22%"}, {"frequency_cm-1": 179, "symmetry": "Au", "allowed_in": "infrared", "gruneisen_parameter": 0.39, "slope_cm-1_per_GPa": 2.9, "kinetic_energy_and_motion": "As 39%, Sb 31%, O 30%"}, {"frequency_cm-1": 181, "symmetry": "Bg", "allowed_in": "Raman", "gruneisen_parameter": -0.09, "slope_cm-1_per_GPa": -0.6, "kinetic_energy_and_motion": "As 46%, Sb 31%, O 23%"}, {"frequency_cm-1": 183, "symmetry": "Bu", "allowed_in": "infrared", "gruneisen_parameter": 0.51, "slope_cm-1_per_GPa": 3.8, "kinetic_energy_and_motion": "O 51%, As 27%, Sb 22%"}, {"frequency_cm-1": 194, "symmetry": "Au", "allowed_in": "infrared", "gruneisen_parameter": -0.07, "slope_cm-1_per_GPa": -0.6, "kinetic_energy_and_motion": "As 40%, Sb 38%, O 22%"}, {"frequency_cm-1": 200, "symmetry": "Bu", "allowed_in": "infrared", "gruneisen_parameter": 0.18, "slope_cm-1_per_GPa": 1.5, "kinetic_energy_and_motion": "As 42%, Sb 33%, O 25%"}, {"frequency_cm-1": 201, "symmetry": "Bg", "allowed_in": "Raman", "gruneisen_parameter": 0.64, "slope_cm-1_per_GPa": 5.3, "kinetic_energy_and_motion": "As 36%, Sb 34%, O 30%"}, {"frequency_cm-1": 201, "symmetry": "Ag", "allowed_in": "Raman", "gruneisen_parameter": -0.24, "slope_cm-1_per_GPa": -2.0, "kinetic_energy_and_motion": "O 44%, Sb 32%, As 24%"}, {"frequency_cm-1": 205, "symmetry": "Bu", "allowed_in": "infrared", "gruneisen_parameter": -0.14, "slope_cm-1_per_GPa": -1.2, "kinetic_energy_and_motion": "O 55%, Sb 25%, As 20%"}, {"frequency_cm-1": 211, "symmetry": "Ag", "allowed_in": "Raman", "gruneisen_parameter": 0.45, "slope_cm-1_per_GPa": 3.9, "kinetic_energy_and_motion": "As 45%, Sb 34%, O 21%"}, {"frequency_cm-1": 271, "symmetry": "Ag", "allowed_in": "Raman", "gruneisen_parameter": 0.09, "slope_cm-1_per_GPa": 1.0, "kinetic_energy_and_motion": "O 71%, As 24%"}, {"frequency_cm-1": 276, "symmetry": "Bu", "allowed_in": "infrared", "gruneisen_parameter": 0.2, "slope_cm-1_per_GPa": 2.2, "kinetic_energy_and_motion": "O 77%, As 19%"}, {"frequency_cm-1": 294, "symmetry": "Bg", "allowed_in": "Raman", "gruneisen_parameter": 0.03, "slope_cm-1_per_GPa": 0.4, "kinetic_energy_and_motion": "O 61%, As 31%"}, {"frequency_cm-1": 295, "symmetry": "Au", "allowed_in": "infrared", "gruneisen_parameter": 0.1, "slope_cm-1_per_GPa": 1.3, "kinetic_energy_and_motion": "O 50%, As 39%"}, {"frequency_cm-1": 320, "symmetry": "Bg", "allowed_in": "Raman", "gruneisen_parameter": 0.1, "slope_cm-1_per_GPa": 1.4, "kinetic_energy_and_motion": "O 67%, As 27%"}, {"frequency_cm-1": 322, "symmetry": "Au", "allowed_in": "infrared", "gruneisen_parameter": 0.16, "slope_cm-1_per_GPa": 2.1, "kinetic_energy_and_motion": "O 76%, As 19%"}, {"frequency_cm-1": 339, "symmetry": "Ag", "allowed_in": "Raman", "gruneisen_parameter": 0.34, "slope_cm-1_per_GPa": 4.8, "kinetic_energy_and_motion": "O 71%, As 18%"}, {"frequency_cm-1": 343, "symmetry": "Bu", "allowed_in": "infrared", "gruneisen_parameter": 0.39, "slope_cm-1_per_GPa": 5.5, "kinetic_energy_and_motion": "O 70%, As 18%"}, {"frequency_cm-1": 403, "symmetry": "Au", "allowed_in": "infrared", "gruneisen_parameter": 0.03, "slope_cm-1_per_GPa": 0.5, "kinetic_energy_and_motion": "O 83%"}, {"frequency_cm-1": 416, "symmetry": "Ag", "allowed_in": "Raman", "gruneisen_parameter": 0.08, "slope_cm-1_per_GPa": 1.4, "kinetic_energy_and_motion": "O 79%"}, {"frequency_cm-1": 419, "symmetry": "Bg", "allowed_in": "Raman", "gruneisen_parameter": 0.12, "slope_cm-1_per_GPa": 2.0, "kinetic_energy_and_motion": "O 79%"}, {"frequency_cm-1": 421, "symmetry": "Bu", "allowed_in": "infrared", "gruneisen_parameter": 0.1, "slope_cm-1_per_GPa": 1.7, "kinetic_energy_and_motion": "O 77%"}, {"frequency_cm-1": 434, "symmetry": "Bu", "allowed_in": "infrared", "gruneisen_parameter": 0.13, "slope_cm-1_per_GPa": 2.4, "kinetic_energy_and_motion": "O 78%"}, {"frequency_cm-1": 437, "symmetry": "Ag", "allowed_in": "Raman", "gruneisen_parameter": 0.14, "slope_cm-1_per_GPa": 2.5, "kinetic_energy_and_motion": "O 76%, As 16%"}, {"frequency_cm-1": 463, "symmetry": "Au", "allowed_in": "infrared", "gruneisen_parameter": 0.08, "slope_cm-1_per_GPa": 1.6, "kinetic_energy_and_motion": "O 73%, As 17%"}, {"frequency_cm-1": 473, "symmetry": "Bg", "allowed_in": "Raman", "gruneisen_parameter": 0.22, "slope_cm-1_per_GPa": 4.4, "kinetic_energy_and_motion": "O 80%"}, {"frequency_cm-1": 517, "symmetry": "Bu", "allowed_in": "infrared", "gruneisen_parameter": 0.1, "slope_cm-1_per_GPa": 2.1, "kinetic_energy_and_motion": "O 88%"}, {"frequency_cm-1": 518, "symmetry": "Ag", "allowed_in": "Raman", "gruneisen_parameter": 0.14, "slope_cm-1_per_GPa": 3.0, "kinetic_energy_and_motion": "O 88%"}, {"frequency_cm-1": 527, "symmetry": "Bg", "allowed_in": "Raman", "gruneisen_parameter": 0.08, "slope_cm-1_per_GPa": 1.7, "kinetic_energy_and_motion": "O 90%"}, {"frequency_cm-1": 534, "symmetry": "Au", "allowed_in": "infrared", "gruneisen_parameter": 0.13, "slope_cm-1_per_GPa": 2.9, "kinetic_energy_and_motion": "O 91%"}, {"frequency_cm-1": 611, "symmetry": "Bu", "allowed_in": "infrared", "gruneisen_parameter": 0.0, "slope_cm-1_per_GPa": 0.0, "kinetic_energy_and_motion": "O 90%; stretches As–O"}, {"frequency_cm-1": 612, "symmetry": "Au", "allowed_in": "infrared", "gruneisen_parameter": -0.01, "slope_cm-1_per_GPa": -0.2, "kinetic_energy_and_motion": "O 91%; stretches As–O"}, {"frequency_cm-1": 615, "symmetry": "Ag", "allowed_in": "Raman", "gruneisen_parameter": 0.06, "slope_cm-1_per_GPa": 1.4, "kinetic_energy_and_motion": "O 90%; stretches As–O"}, {"frequency_cm-1": 617, "symmetry": "Bg", "allowed_in": "Raman", "gruneisen_parameter": 0.05, "slope_cm-1_per_GPa": 1.2, "kinetic_energy_and_motion": "O 91%; stretches As–O"}, {"frequency_cm-1": 629, "symmetry": "Ag", "allowed_in": "Raman", "gruneisen_parameter": 0.19, "slope_cm-1_per_GPa": 5.0, "kinetic_energy_and_motion": "O 92%; stretches As–O"}, {"frequency_cm-1": 632, "symmetry": "Bu", "allowed_in": "infrared", "gruneisen_parameter": 0.23, "slope_cm-1_per_GPa": 6.0, "kinetic_energy_and_motion": "O 93%; stretches As–O"}, {"frequency_cm-1": 702, "symmetry": "Au", "allowed_in": "infrared", "gruneisen_parameter": -0.09, "slope_cm-1_per_GPa": -2.5, "kinetic_energy_and_motion": "O 91%; stretches As–O"}, {"frequency_cm-1": 720, "symmetry": "Bg", "allowed_in": "Raman", "gruneisen_parameter": -0.08, "slope_cm-1_per_GPa": -2.2, "kinetic_energy_and_motion": "O 92%; stretches As–O"}, {"frequency_cm-1": 736, "symmetry": "Au", "allowed_in": "infrared", "gruneisen_parameter": -0.11, "slope_cm-1_per_GPa": -3.2, "kinetic_energy_and_motion": "O 93%; stretches As–O"}, {"frequency_cm-1": 762, "symmetry": "Ag", "allowed_in": "Raman", "gruneisen_parameter": -0.12, "slope_cm-1_per_GPa": -3.6, "kinetic_energy_and_motion": "O 91%; stretches As–O"}, {"frequency_cm-1": 770, "symmetry": "Bu", "allowed_in": "infrared", "gruneisen_parameter": -0.1, "slope_cm-1_per_GPa": -3.2, "kinetic_energy_and_motion": "O 91%; stretches As–O"}, {"frequency_cm-1": 807, "symmetry": "Bg", "allowed_in": "Raman", "gruneisen_parameter": 0.04, "slope_cm-1_per_GPa": 1.5, "kinetic_energy_and_motion": "O 90%; stretches As–O"}], "bulk_modulus_GPa": 24, "percent_change_of_axes_for_1_percent_of_volume": {"a": 0.28, "b": 0.38, "c": 0.31}}, "structure": {"cell": {"a": 4.553, "b": 13, "c": 6.735, "beta": 127.26}, "sites": [["Sb", "4e", 0.1846, 0.1444, 0.1772], ["As", "4e", 0.2801, 0.094, 0.7442], ["O", "4e", 0.0162, 0.5935, 0.6658], ["O", "4e", 0.1369, 0.2102, 0.5687], ["O", "4e", 0.3452, 0.6396, 0.4526]], "relaxed_in": "r²SCAN+rVV10", "starting_structure": "a measured one from the Crystallography Open Database"}, "ground_state": {"method": "r²SCAN+rVV10", "program": "dft", "energy_above_hull_meV_per_atom": 0, "magnetic_order": "none"}, "notes_on_the_results": {"notes": ["A separate calculation of its harmonic spectrum, by frozen waves, found no imaginary mode at its own wavevectors."]}, "run_times": {"this_property": ["r²SCAN+rVV10 relaxation in a fixed cell, 7 runs (20 atoms, 112 k-points): from 11 s (1 step) to 38 s (6 steps) on 16 vCPUs (AMD EPYC), summing to 3.0 min.", "r²SCAN+rVV10 finite-difference Γ-point phonons with their ground state, 3 runs (20 atoms, 30 k-points): 93 s to 2.4 min each on 16 vCPUs (AMD EPYC), summing to 5.7 min.", "Together these used 2.3 vCPU-hours."]}}